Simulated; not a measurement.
{"what": "Modifying a surface, as before an etch: added F, on bare VN(100)", "coverage": "12 F atoms in the cell, which is 17.9 per nm², or 3/2 for each (1×1) cell of the unreconstructed face", "series": "The coverage changes, through 1, 2, 4, 6, 8, 12 and 16 in the cell.", "method": "Plane-wave PAW DFT in our DFT code, with a smooth cutoff centred on 570 eV, a shifted 4×4 mesh, a dipole correction, and Gaussian smearing of 0.2 eV, extrapolated to zero. Slabs and gases were relaxed in r²SCAN+rVV10. RPBE and rev-vdW-DF2 are single points on the r²SCAN+rVV10 structures and lattice, and of those only rev-vdW-DF2 has dispersion. The cell keeps the untreated lattice, so a modified layer can be strained. Energies have no zero-point, thermal or spin–orbit terms, and none is a barrier. Each slab's energy had a search for lower electronic states, spin-polarised ones included. Each gas is the lowest of a few shapes, in each functional's own lowest spin, which needn't be the measured ground state.", "starting_surface": "V₃₂N₃₂, over 67.0 Å². The slab was cut from the bulk crystal, with 4 atomic layers. The lowest 2 are held at the bulk's places.", "search": "Basin hopping with short anneals, on the learned potentials PET-MAD-XS and PET-MAD-S (1.6), which have no spin, tried 16,190 structures, with the added atoms on the surface, in its bonds and beneath it. From the lowest, 200 more were tried on another learned potential. The lowest structures on like materials, at a neighbouring coverage (after a further search) and with other added elements were also tried here, first on a learned potential. The structure shown was missed by this coverage's own search, and found by a further search from a neighbouring coverage's lowest. The surface's own atoms could move, but none was added or lost. A structure didn't count if a molecule had come off, if two like added atoms had bonded, if one lay among the held atoms, or if it stood over 6 Å above the starting top. DFT calculated 24 of them and relaxed 9, with PET-MAD-S choosing the optimiser's steps. The lowest in this cell needn't be the real surface's form, nor one that it can reach.", "known_errors": "This surface's values haven't been checked against measurements. On elemental metals, r²SCAN+rVV10 overbound 14 measured adatoms by a mean 12% of their bonds (0.41 eV), and RPBE erred by 5%. Against nine measured enthalpies of reactions among main-group gases, the bare electronic energies were off by a mean 2% (0.16 eV) in r²SCAN+rVV10, 8% in RPBE, 5% in rev-vdW-DF2 and 2% in HSE06. Against four of tungsten's fluorides, which also lack spin–orbit coupling, r²SCAN+rVV10 overbound by a mean 7% (0.9 eV). Removal energies haven't been checked against measurements, and aren't etch rates. They can jump by several eV between coverages, with how well the hole heals. Of about 1,600 whose remaining atoms another calculation also reached, a fifth were over 10% lower with the rest in its lowest known form. RPBE's removal energies can be far below the others'. In one test each on Si, TiN and HfO₂, relaxing the slabs in RPBE at its own volume raised them by 1, 5 and 19% (up to 0.65 eV), which closed under a fifth of that difference. A second search, twice as hard and from another seed, ended over 0.05 eV a cell above or below the first in 3 of 78 plain overlayers, and in 33 of 76 rebuilt layers. Those 33 differed by a median 3% of the mean reaction energy (0.04 eV), and four by over 10%. On the same structures and one k-point, VASP differed from our DFT code by a mean 0.7% in both 173 reaction energies (0.01 eV) and 100 removal energies (0.03 eV). Lower structures can still have been missed. A rebuilt layer's shift of levels depends on the structure that its search ended in, which all the methods share. In 76 such layers a second search moved it by a mean 22% (0.24 eV) in r²SCAN+rVV10, and by up to 2 eV, with a change of sign. It moved 78 plain overlayers' shifts by a mean 4%, and seven of those by 0.05 to 0.5 eV. ", "doubts": ["Some of these results are doubtful; see the notes after them."], "lowest_structure_in_r²SCAN+rVV10": "Back bonds broken in the cell: 23. Added atoms that lie beneath a neighbour: 7. Atoms other than H, N, O, S and halogens that lie over 1.2 Å from the starting places that they best match: 8 V (up to 6.2 Å; 8 lifted by over 1.5 Å, and at most 5.9). With so many moved, another matching of the atoms could give far fewer broken and new bonds. New bonds among the surface's own atoms: 3 V–N. The added atoms have parted a group of 32 of its own atoms from the rest, so which atom came from where is unsure.", "reaction_energies_eV (negative is downhill)": [{"reaction": "1/2 F₂(g) → F(surface)", "mean_from_the_starting_surface": {"r²SCAN+rVV10": -3.68, "RPBE": -3.28, "rev-vdW-DF2": -3.38}, "methods_on_its_sign": "they agree", "mean_from_8_to_12_in_the_cell": {"r²SCAN+rVV10": -3.45, "RPBE": -3.41, "rev-vdW-DF2": -3.28}}, {"reaction": "F(g) → F(surface)", "mean_from_the_starting_surface": {"r²SCAN+rVV10": -4.54, "RPBE": -4.25, "rev-vdW-DF2": -4.56}, "methods_on_its_sign": "they agree"}, {"reaction": "HF(g) → F(surface) + 1/2 H₂(g)", "mean_from_the_starting_surface": {"r²SCAN+rVV10": -0.87, "RPBE": -0.58, "rev-vdW-DF2": -0.67}, "methods_on_its_sign": "they agree"}], "taking_off_an_atom": {"about": "The energy to take one atom of the surface into the gas, alone or with ligands from within 5 Å. PET-MAD-S ranked up to 12 unlike atoms that have enough within that reach, mostly with only their own and the nearest others, and DFT relaxed what the easiest of those left behind. That had no further search, so each value is an upper bound on its reaction's energy in this cell. A lone atom was taken from a modified site. Bonds and moves are net changes, since a like atom can drop into the hole. Only these products were tried.", "from_this_surface": [{"leaves_as": "VF(g)", "its_unpaired_electrons_in_r²SCAN+rVV10": 4, "energy_eV": {"r²SCAN+rVV10": 6.91, "RPBE": 5.55, "rev-vdW-DF2": 6.95}, "methods_on_the_sign": "they agree", "bonds_cut": {"V–N": 5, "V–F": 2}, "its_ligands": "It had 1 of its 1 ligand, but by the net change it left 1 of those behind, and took 1 from other atoms.", "atoms_tried": 8, "largest_move_of_the_rest_Å": 0.81, "doubts": ["Some of these results are doubtful; see the notes after them."], "with_the_rest_in_its_lowest_known_form": {"about": "Another calculation reached a lower structure of the remaining atoms, by taking VF off the surface with added F (12 in the cell), in another structure of that surface. Getting there from this one may take several hops, which weren't calculated, or only another order of the spins.", "energy_eV": {"r²SCAN+rVV10": 6.49, "RPBE": 5.71, "rev-vdW-DF2": 6.47}, "doubts": ["Some of these results are doubtful; see the notes after them."], "notes_on_the_results": {"doubts": ["It's magnetic in r²SCAN+rVV10 (30.5 μB over all atoms) but hardly or not at all in rev-vdW-DF2, so that may be r²SCAN's known excess of magnetism.", "In RPBE the program warned of: unconfirmed state."]}}, "notes_on_the_results": {"doubts": ["It's magnetic in r²SCAN+rVV10 (30.2 μB over all atoms) but hardly or not at all in rev-vdW-DF2, so that may be r²SCAN's known excess of magnetism.", "In r²SCAN+rVV10 the program warned of: unconfirmed state.", "In RPBE the program warned of: unconfirmed state.", "In rev-vdW-DF2 the program warned of: unconfirmed state."]}}, {"leaves_as": "VF₅(g)", "its_unpaired_electrons_in_r²SCAN+rVV10": 0, "energy_eV": {"r²SCAN+rVV10": 5.13, "RPBE": 2.66, "rev-vdW-DF2": 4.06}, "methods_on_the_sign": "they agree", "bonds_cut": {"V–N": 1, "V–F": 4}, "its_ligands": "It had 5 of its 5 ligands already.", "atoms_tried": 8, "largest_move_of_the_rest_Å": 0.17, "doubts": ["Some of these results are doubtful; see the notes after them."], "notes_on_the_results": {"doubts": ["It's magnetic in r²SCAN+rVV10 (32.7 μB over all atoms) but hardly or not at all in rev-vdW-DF2, so that may be r²SCAN's known excess of magnetism.", "In r²SCAN+rVV10 the program warned of: unconfirmed state.", "In RPBE the program warned of: unconfirmed state.", "In rev-vdW-DF2 the program warned of: unconfirmed state."]}}, {"leaves_as": "NF₃(g)", "its_unpaired_electrons_in_r²SCAN+rVV10": 0, "energy_eV": {"r²SCAN+rVV10": 13.82, "RPBE": 11.47, "rev-vdW-DF2": 12.96}, "methods_on_the_sign": "they agree", "bonds_cut": {"V–N": 6, "V–F": 5}, "net_bonds_gained_by_the_rest": {"V–V": 1}, "its_ligands": "It had none of its 3 ligands, and took 3 from other atoms.", "atoms_tried": 8, "largest_move_of_the_rest_Å": 0.62, "doubts": ["Some of these results are doubtful; see the notes after them."], "with_the_rest_in_its_lowest_known_form": {"about": "Another calculation reached a lower structure of the remaining atoms, by taking NF₃ off the surface with added F (12 in the cell), in another structure of that surface. Getting there from this one may take several hops, which weren't calculated, or only another order of the spins.", "energy_eV": {"r²SCAN+rVV10": 12.36, "RPBE": 10.16, "rev-vdW-DF2": 11.31}, "doubts": ["Some of these results are doubtful; see the notes after them."], "notes_on_the_results": {"doubts": ["It's magnetic in r²SCAN+rVV10 (35.8 μB over all atoms) but hardly or not at all in rev-vdW-DF2, so that may be r²SCAN's known excess of magnetism.", "In r²SCAN+rVV10 the program warned of: unconfirmed state.", "In RPBE the program warned of: unconfirmed state."]}}, "notes_on_the_results": {"doubts": ["It's magnetic in r²SCAN+rVV10 (35.2 μB over all atoms) but hardly or not at all in rev-vdW-DF2, so that may be r²SCAN's known excess of magnetism.", "In r²SCAN+rVV10 the program warned of: unconfirmed state.", "In RPBE the program warned of: unconfirmed state.", "In rev-vdW-DF2 the program warned of: unconfirmed state."]}}], "from_the_starting_surface": [{"leaves_as": "V(g)", "its_unpaired_electrons_in_r²SCAN+rVV10": 5, "energy_eV": {"r²SCAN+rVV10": 7.63, "RPBE": 6.79, "rev-vdW-DF2": 8.02}, "methods_on_the_sign": "they agree", "bonds_cut": {"V–N": 5}, "atoms_tried": 1, "largest_move_of_the_rest_Å": 0.19, "doubts": ["Some of these results are doubtful; see the notes after them."], "with_the_rest_in_its_lowest_known_form": {"about": "Another calculation reached a lower structure of the remaining atoms, by taking VBr₄ off the surface with added Br (4 in the cell). Getting there from this one may take several hops, which weren't calculated, or only another order of the spins.", "energy_eV": {"r²SCAN+rVV10": 7.47, "RPBE": 6.84, "rev-vdW-DF2": 8.05}, "doubts": ["Some of these results are doubtful; see the notes after them."], "notes_on_the_results": {"doubts": ["It's magnetic in r²SCAN+rVV10 (34.9 μB over all atoms) but hardly or not at all in rev-vdW-DF2, so that may be r²SCAN's known excess of magnetism.", "In r²SCAN+rVV10 the program warned of: unconfirmed state.", "In RPBE the program warned of: unconfirmed state.", "In rev-vdW-DF2 the program warned of: unconfirmed state."]}}, "notes_on_the_results": {"doubts": ["It's magnetic in r²SCAN+rVV10 (34.2 μB over all atoms) but hardly or not at all in rev-vdW-DF2, so that may be r²SCAN's known excess of magnetism.", "In r²SCAN+rVV10 the program warned of: unconfirmed state.", "In RPBE the program warned of: unconfirmed state.", "In rev-vdW-DF2 the program warned of: unconfirmed state."]}}]}, "the_modified_layer": {"about": "All in r²SCAN+rVV10, as means over each group. For the surface's own atoms, two numbers are the values before and after the modification. Bonds are judged by distance. A back bond joins two of the starting surface's atoms, other than H and terminal groups, and counts as broken once it's 25% longer or another atom has gone into it. ICOHP (more negative for a stronger covalent bond, and not a bond energy) and the bond order ICOBI come from our DFT code's own, still provisional projection, and compare only between bonds of the same elements. Bader's charges are left out where their basins are in doubt. Löwdin's depend on the projection, and show only trends.", "added_atoms": [{"atoms": "7 F, bonded to 2 V, with at least one of those over 0.6 Å above it", "height_over_those_Å": 0.01, "Bader_charge_e": -0.73, "Löwdin_charge_e": -0.5, "F–V": {"length_Å": 1.955, "range_Å": [1.93, 2.0], "ICOHP_eV": -3.2, "ICOBI": 0.34}}, {"atoms": "4 F, bonded to 2 V", "height_over_those_Å": 0.9, "Bader_charge_e": -0.71, "Löwdin_charge_e": -0.49, "F–V": {"length_Å": 1.955, "range_Å": [1.92, 1.99], "ICOHP_eV": -3.09, "ICOBI": 0.36}}, {"atoms": "1 F, bonded to 1 V", "height_over_those_Å": 1.73, "Bader_charge_e": -0.56, "Löwdin_charge_e": -0.38, "F–V": {"length_Å": 1.732, "ICOHP_eV": -5.98, "ICOBI": 0.89}}], "lowest_and_highest_added_atom_over_the_starting_top_Å": [-2.36, 5.47], "mean_distance_to_the_nearest_like_added_atom_Å": {"F": 2.8}, "the_surface's_atoms": [{"atoms": "14 V, bonded to 1 F of the added atoms", "rise_Å": -0.1, "Bader_charge_e": [1.69, 1.84], "change_of_Löwdin_charge_e": 0.13, "size_of_the_Hirshfeld_moment_μB": [1.08, 1.08], "back_bonds_an_atom": {"before": 5.5, "kept": 5.0, "broken": 0.5}, "kept_back_bonds": {"to": "N", "length_Å": [2.041, 2.051], "ICOHP_eV": [-3.41, -3.38], "ICOBI": [0.509, 0.511]}}, {"atoms": "4 lifted V, bonded to 1 F of the added atoms", "rise_Å": 3.8, "Bader_charge_e": [1.63, 1.85], "change_of_Löwdin_charge_e": 0.19, "size_of_the_Hirshfeld_moment_μB": [1.18, 0.89], "back_bonds_an_atom": {"before": 6.0, "kept": 4.2, "broken": 1.8, "new": {"N": 0.8}}, "kept_back_bonds": {"to": "N", "length_Å": [2.063, 2.033], "ICOHP_eV": [-3.15, -3.75], "ICOBI": [0.433, 0.602]}}, {"atoms": "1 lifted V, bonded to 5 F of the added atoms", "rise_Å": 5.89, "Bader_charge_e": [1.62, 2.19], "change_of_Löwdin_charge_e": 0.66, "size_of_the_Hirshfeld_moment_μB": [1.18, 1.37], "back_bonds_an_atom": {"before": 6.0, "kept": 1.0, "broken": 5.0}, "kept_back_bonds": {"to": "N", "length_Å": [2.045, 2.075], "ICOHP_eV": [-3.23, -3.1], "ICOBI": [0.434, 0.519]}}], "broken_back_bonds_in_the_cell": 23, "the_cell's_net_and_summed_absolute_moments_μB": {"before": [5.45, 36.8], "after": [2.02, 33.5], "note": "18.6 of that last sum lies on the held atoms at the slab's back, and not in the modified layer."}}, "levels_eV": {"work_function_before_and_after": {"r²SCAN+rVV10": [3.64, 6.2], "RPBE": [3.5, 5.72], "rev-vdW-DF2": [4.04, 6.09]}, "its_change": {"r²SCAN+rVV10": 2.55, "RPBE": 2.22, "rev-vdW-DF2": 2.05}}, "other_structures": {"others_that_r²SCAN+rVV10_relaxed_to_within_0.01_to_0.2_eV_a_cell": 2, "some_with_other_sites_or_bonds (which needn't be the next lowest)": [{"r²SCAN+rVV10_energy_above_this_one_eV_a_cell": 0.06, "added_atoms": "8 F bonded to 2 V, with at least one of those over 0.6 Å above it; 4 F bonded to 1 V. Broken bonds of the surface's own: 16."}]}, "structure": {"about": "Relaxed in r²SCAN+rVV10, in Cartesian Å, and without its 16 deepest atoms.", "cell": [[8.183, 0.0, 0.0], [0.0, 8.183, 0.0], [0.0, 0.0, 26.0]], "added": ["F 4.07 4.06 13.81", "F 6.03 4.03 11.96", "F 2.13 4.09 11.94", "F 4.07 5.98 11.93", "F 4.07 2.14 11.91", "F 4.05 4.13 6.05", "F 2.04 2.06 6.01", "F 6.13 6.14 6.00", "F 4.10 8.15 6.00", "F 0.00 8.16 6.00", "F 6.14 2.03 6.00", "F 0.05 4.13 5.99"], "others": ["V 4.08 4.05 12.08", "N 8.17 4.06 10.09", "N 4.14 8.16 10.05", "N 6.17 6.18 10.04", "V 6.30 4.01 10.01", "N 8.16 0.02 10.01", "N 4.10 4.07 10.01", "V 1.82 4.01 10.01", "V 4.24 6.34 10.01", "N 6.15 2.00 9.96", "N 2.03 6.07 9.95", "V 3.99 1.82 9.95", "N 2.02 2.08 9.92", "V 8.12 6.33 9.92", "V 8.18 1.88 9.82", "V 6.16 0.04 9.78", "V 2.07 6.15 8.22", "V 4.07 4.08 8.05", "N 4.07 6.12 8.04", "N 6.15 0.00 8.04", "N 2.05 4.11 8.02", "N 0.03 6.15 7.98", "N 0.00 2.02 7.98", "N 4.09 2.04 7.97", "V 2.12 2.06 7.96", "V 6.13 6.00 7.94", "V 3.92 8.16 7.94", "N 6.16 4.09 7.93", "V 6.11 2.20 7.92", "V 0.23 8.15 7.92", "V 0.04 4.12 7.92", "N 2.07 8.15 7.88", "V 4.09 4.09 4.05", "V 6.14 6.14 4.05", "V 4.09 0.00 4.05", "V 6.14 2.05 4.05", "V 0.00 4.09 4.05", "V 2.05 6.14 4.05", "V 0.00 0.00 4.05", "V 2.05 2.05 4.05", "N 6.14 4.09 4.05", "N 0.00 6.14 4.05", "N 6.14 0.00 4.05", "N 0.00 2.05 4.05", "N 2.05 4.09 4.05", "N 4.09 6.14 4.05", "N 2.05 0.00 4.05", "N 4.09 2.05 4.05"]}, "notes_on_the_results": {"doubts": ["It's magnetic in r²SCAN+rVV10 (33.5 μB over all atoms) but hardly or not at all in rev-vdW-DF2, so that may be r²SCAN's known excess of magnetism.", "In r²SCAN+rVV10 the program warned of: unconfirmed state.", "In RPBE the program warned of: unconfirmed state.", "In rev-vdW-DF2 the program warned of: unconfirmed state.", "Of the starting surface: It's magnetic in r²SCAN+rVV10 (36.8 μB over all atoms) but hardly or not at all in rev-vdW-DF2, so that may be r²SCAN's known excess of magnetism.", "Of the starting surface: In r²SCAN+rVV10 the program warned of: unconfirmed state.", "Of the starting surface: In RPBE the program warned of: unconfirmed state.", "Of the starting surface: In rev-vdW-DF2 the program warned of: unconfirmed state.", "An added atom is bonded to a held one, so the slab is thin for this layer.", "In r²SCAN+rVV10 the work function of the slab's held back has moved by -0.25 eV (8%), so the slab is thin for this layer."]}, "run_times": ["r²SCAN+rVV10 relaxation of the starting surface in our DFT code, with other functionals' single points (64 atoms): 5,488 s on 16 vCPUs (AMD EPYC).", "r²SCAN+rVV10 relaxations of a gas in our DFT code, with other functionals' single points, 8 runs (1 to 6 atoms): 29 to 2,830 s each on 8 vCPUs (AMD EPYC, AMD EPYC 9755).", "relaxations with the treatment undone, on the learned potential PET-MAD-S (1.6): 33 s on 32 vCPUs (Intel Xeon 6975P-C).", "r²SCAN+rVV10 relaxations of the surfaces that products leave behind, in our DFT code, with other functionals' single points, 3 runs (63 to 74 atoms): 2,286 to 13,209 s each on 32 vCPUs (AMD EPYC, AMD EPYC 9755).", "basin hopping on the learned potentials PET-MAD-XS and PET-MAD-S (1.6), 4 runs (76 atoms): 1,259 to 2,248 s each on 16 vCPUs (AMD EPYC, Intel Xeon).", "random changes to structures, with no calculation: 10 s on 4 vCPUs (AMD EPYC).", "relaxations with a learned potential, and not DFT, 3 runs (76 atoms): 2 to 19 s each on one shared H100.", "r²SCAN+rVV10 relaxations of a coverage's candidates in our DFT code, with other functionals' single points, 2 runs (76 atoms): 8,563 to 9,193 s each on 32 vCPUs (AMD EPYC, Intel Xeon 6975P-C)."]}